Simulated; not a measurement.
{"formula": "Ba3Er2P4S16", "space_group": "Pbcn", "property": "relaxed structure and ground state", "method": {"name": "optB88-vdW", "program": "VASP 6.6.1", "in_general": "The crystal is relaxed with density functional theory in VASP, a plane-wave PAW code, using optB88-vdW, a nonlocal van der Waals functional, with spin. DFT starts from a learned potential's guess (PET-MAD or PET-OMat) where that lies near the starting structure, and from the starting structure too where the guess goes far. A few collinear magnetic orders are tried wherever a moment survives, and the relaxation keeps the starting symmetry unless such an order lowers it. All this is at 0 K, for perfectly ordered crystals, without zero-point energy, spin–orbit coupling or a Hubbard U. VASP gives the energies, forces and stresses, and our own optimiser moves the atoms and the cell, with the stress corrected for the finite cutoff.", "caveats": ["Holding 4f in the core can leave false steps in formation energy against La and Lu, which keep it in the valence. We haven't measured them in optB88-vdW. A frozen 4f shell overstates the lanthanides' contraction. In our r²SCAN tests against measured cells, insulators' volumes were typically 2% too large with Pr or Nd and 1 to 2% too small with Dy to Tm, against 0.5% too large with Y, La or Lu.", "Our PAW files hold the 4f electrons of Er in the core, as those of a trivalent ion, so its 4f moments and levels are left out unless a method treats that shell by name."]}, "notes": ["Er is calculated as trivalent, with its 4f electrons held in the core, so their moment and levels are left out.", "Holding 4f in the core can leave false steps in formation energy against La and Lu, which keep it in the valence. We haven't measured them in optB88-vdW. A frozen 4f shell overstates the lanthanides' contraction. In our r²SCAN tests against measured cells, insulators' volumes were typically 2% too large with Pr or Nd and 1 to 2% too small with Dy to Tm, against 0.5% too large with Y, La or Lu."], "values": {"volume_Å3_per_atom": 24.73, "density_g_per_cm3": 3.72, "formation_energy_eV_per_atom": -1.27, "band_gap_eV": 2.25, "least_direct_gap_eV": 2.26, "magnetic_order_without_4f_moments": "none"}, "structure": {"cell": {"a": 19.113, "b": 10.257, "c": 12.614}, "sites": [["Ba", "4c", 0, 0.1184, 0.25], ["Ba", "8d", 0.2275, 0.2138, 0.6138], ["Er", "8d", 0.0737, 0.3708, 0.888], ["P", "8d", 0.103, 0.4943, 0.1404], ["P", "8d", 0.1308, 0.0591, 0.9534], ["S", "8d", 0.0148, 0.3865, 0.0987], ["S", "8d", 0.0306, 0.1192, 0.9156], ["S", "8d", 0.0687, 0.318, 0.6708], ["S", "8d", 0.1467, 0.0674, 0.1172], ["S", "8d", 0.1498, 0.1224, 0.3957], ["S", "8d", 0.1529, 0.4331, 0.2724], ["S", "8d", 0.1691, 0.4963, 0.5134], ["S", "8d", 0.1926, 0.2076, 0.8872]], "relaxed_in": "optB88-vdW", "starting_structure": "a measured one from the Crystallography Open Database", "before_relaxation": {"space_group": "Pbcn", "cell": {"a": 19.078, "b": 10.241, "c": 12.568}, "sites": [["Ba", "4c", 0, 0.1194, 0.25], ["Ba", "8d", 0.2274, 0.2111, 0.6118], ["Er", "8d", 0.0734, 0.3715, 0.8872], ["P", "8d", 0.1023, 0.4947, 0.1401], ["P", "8d", 0.1311, 0.062, 0.9516], ["S", "8d", 0.0155, 0.3874, 0.0987], ["S", "8d", 0.0315, 0.1196, 0.9151], ["S", "8d", 0.0689, 0.3196, 0.6696], ["S", "8d", 0.1469, 0.0697, 0.1135], ["S", "8d", 0.15, 0.1176, 0.3943], ["S", "8d", 0.1518, 0.4326, 0.2702], ["S", "8d", 0.1676, 0.4948, 0.5137], ["S", "8d", 0.192, 0.2083, 0.8853]]}}, "measured": ["The calculation began from the structure of COD 4000671 (Klawitter et al., Chemistry of Materials, 2005, doi:10.1021/cm051860n)."], "notes_on_the_results": {"notes": ["Relaxed Ba₃Er₂P₄S₁₆: space group Pbcn, 100 atoms in the primitive cell, 24.73 Å³ per atom, 3.72 g/cm³", "Neighbours: Ba1 has 8 S at 3.26 to 3.40 Å [distorted BaS₈ cube]. Ba2 has 9 S at 3.24 to 3.51 Å. Er has 8 S at 2.73 to 3.02 Å. P1 and P2 have 4 S at 2.02 to 2.10 Å. S1 and S3 have 1 P at 2.07 to 2.08 Å, 2 Er at 2.79 to 3.02 Å and 1 Ba at 3.30 to 3.36 Å. S2 and S6 have 1 P at 2.02 to 2.07 Å, 1 Er at 2.73 to 2.91 Å and 1 Ba at 3.26 to 3.39 Å. S4 has 1 P at 2.09 Å and 3 Ba (1 at 3.27, 1 at 3.29 and 1 at 3.31 Å). S5 has 1 P at 2.03 Å and 2 Ba at 3.26 and 3.40 Å. S7 and S8 have 1 P at 2.04 to 2.10 Å, 1 Er at 2.77 to 2.82 Å and 2 Ba at 3.24 to 3.51 Å. The shortest Ba–P distance is 3.84 Å.", "Formation energy: −1.270 eV per atom, from bcc Ba (space group Im-3m), hcp Er (space group P6_3/mmc), black P (space group Cmce; measured enthalpies usually start from red P or else from white P, which lies higher) and orthorhombic S₈ (space group Fddd).", "Magnetism: no moments survive from a start with parallel spins. Er's 4f moment is left out, since its 4f electrons are held in the core.", "Band gap (optB88-vdW): 2.25 eV, indirect, from Γ to a point near k = (0.03, 0.26, 0.21). At their nearest, the two edges' k-points lie 0.19 Å⁻¹ apart. The least direct gap is 2.26 eV, at a point near k = (0, 0, 0.17). Here k is in the reciprocal axes of the conventional cell."]}, "run_times": {"this_calculation": ["The learned potential PET-OMat, first guess at the structure, which DFT may not use (100 atoms): 16 s on 4 vCPUs (AMD EPYC).", "VASP, optB88-vdW single point, 2 runs (100 atoms): 29 min (4 k-points, spin-polarised, light settings) and 37 min (12 k-points) on 32 vCPUs (AMD EPYC).", "The learned potential PET-OMat, finite-difference Hessian to precondition DFT's relaxation (100 atoms): 36 s on 4 vCPUs (AMD EPYC).", "VASP, optB88-vdW relaxation (100 atoms, 4 k-points, 4 steps): 75 min on 32 vCPUs (AMD EPYC).", "VASP, optB88-vdW single point with band energies (100 atoms, 4 k-points, bands at 65 k-points): 5.8 h on 32 vCPUs (AMD EPYC).", "Together these used 260 vCPU-hours."]}}